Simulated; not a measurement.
{"title": "NF₃ breaking its N–F bond, on bare C54-TiSi₂(001)", "sort": "an etchant's dissociation", "process": "chemical etching, by neutral molecules or atoms in a vacuum, with no ions, light or solvent", "equation": "the surface + NF₃(g) → 3 F (each on 1 Ti) + N (on 2 Si and 1 Ti)", "notation": "A star marks an atom that is bound to the rest of the solid, a dot a dangling bond, and (g) one molecule or atom in the gas.", "surface": "bare C54-TiSi₂(001).", "molecules": ["NF₃, nitrogen trifluoride"], "series": [{"series": "A molecule breaks one of its bonds on a bare surface (the surface: bare C54-TiSi₂(001))", "what_changes": "the etchant", "here": "NF₃"}, {"series": "A molecule breaks one of its bonds on a bare surface (the etchant: NF₃)", "what_changes": "the surface and its site", "here": "bare C54-TiSi₂(001)"}], "method": {"slab": "The slab was cut from the bulk crystal, with 4 atomic layers. The lowest 2 are held at the bulk's places. For this record DFT relaxed all but the 48 held atoms of the slab's 96 (Ti₃₂Si₆₄), in a periodic cell of 12.55 by 12.62 Å at 98° (1.57 nm²) that is 25 Å high.", "dft": "Plane-wave PAW DFT, with a cutoff of 570 eV (around which the plane waves fade out), a 3×3 mesh of k-points centred on Γ, Gaussian smearing of 0.2 eV and a dipole correction. Each gas is one molecule in a box, at the same cutoff. Structures were converged on r²SCAN+rVV10's own forces, to 0.03 eV/Å unless a doubt says otherwise, by our optimiser, in which a learned potential only chooses the next point. Each energy is then a single point with a search for lower electronic states, magnetic ones included. The values in rev-vdW-DF2 and RPBE are such single points on r²SCAN+rVV10's structures, and not those methods' own minima or saddles. RPBE has no dispersion term, so can put a state that dispersion binds, as it does a large adsorbed molecule, far too high. The values on a finer k-mesh are single points on the same structures.", "search": "Paths were searched with the potential PET-MAD (PET-MAD-S 1.6, learned from r²SCAN without spin), with D3(BJ) added. From 16 choices of reacting atoms it relaxed 103 poses with the bonds half made, tried to climb from 18 of them to saddles, and drove the bonds from 10 other starts, and found 13 paths, repeats included. The choices were of these sorts: with only F drawn to Si; with only F drawn to Ti; with F drawn to Si and N to Si; with F drawn to Ti and N to Si; with F drawn to Si and N to Ti. One of the lowest paths was then tried in DFT. A lower path, or another reaction altogether, may exist. Any barrier between the gas and the path's start wasn't searched for in DFT. Beside those counts, a second search from 38 new starts, with another learned potential, offered DFT no further path. The lowest product was sought from poses of the whole gas, and then by 594 relaxations in another learned potential, with the fragments set down at random sites or as in like cases' products. DFT relaxed 5 of the forms that those searches gave. The times that are listed leave out those searches' runs on the potentials.", "zero_point_terms": "They are harmonic, from the vibrations of 16 atoms at and around the reacting bonds, with all the others held.", "warnings": "The optimiser's points go through the program's interface for dynamics, which can warn of a trajectory's energy whenever the search jumps to an unrelated structure. A real change of electronic state at a given structure shows against its single point, and is then listed as a doubt."}, "known_errors": ["This sort of step hasn't been checked against measurements. Where 17 saddles from the same search were set against experiments, mostly for small molecules on silicon and metals, r²SCAN+rVV10's energy from the gas was off by 0.38 eV on average (70% of their mean size), and too low in 16. In a related check of 14 measured bonds of H, O, Cl and I atoms to metals, r²SCAN+rVV10 overbound by a mean 12% (28% in the four with a halogen), where RPBE erred by 5%.", "In a random 44 steps with a whole barrier, a harder search from another seed moved that by a mean 0.04 eV (3%), and lowered no highest saddle by over 0.05 eV, but in two it found only a barrier 0.3 or 0.5 eV (5 or 48%) higher. Of eight with a partial or stray path, it lowered one by 1.05 eV (75% of those barriers' mean). Of 11 with no barrier, it gave a saddle in one. ", "Energies are electronic ones, extrapolated to no smearing, with no zero-point, thermal or entropy terms and no spin–orbit coupling. They hold for this slab and coverage, and the slab's size wasn't varied for this case."], "doubts": ["Some of these results are doubtful; see the notes after them."], "reacting_bonds": {"mechanism_searched": "One N–F bond parts. The halves were drawn towards open atoms of the surface, but are free to end anywhere, or to part further.", "site_and_mechanism": "with only F drawn to Ti", "bonds_to_break": ["F98–N97"], "pairs_that_the_search_drew_together": ["Ti73–F98"]}, "outcome": "No saddle was found, and the barrier is unknown. The path that ran downhill began 0.13 eV above the reactants apart, and the way there wasn't calculated. The lowest product found with no other bond of the gas parted is F (on 1 Ti) + NF₂ (on 1 Si and 1 Ti). At another site the product's fragments didn't hold, but parted further as DFT relaxed them, for a reaction energy of -13.99 eV in r²SCAN+rVV10.", "values": [{"quantity": "barrier", "definition": "No saddle was found, in r²SCAN+rVV10. The other methods didn't test that.", "eV": null}, {"quantity": "adsorption energy", "definition": "The energy of the adsorbed complex less that of the reactants apart. It's negative where the gas binds, before it reacts. Only places near the reacting sites were searched.", "eV": {"r²SCAN+rVV10": -0.56, "rev-vdW-DF2": -0.48, "RPBE": 0.08, "r²SCAN+rVV10 on a finer k-mesh": -0.56}, "agreement": "The slab's 2 methods with dispersion agree on the sign, and span 0.08 eV, or 14% of r²SCAN+rVV10's value. RPBE, without dispersion, has the opposite sign to r²SCAN+rVV10.", "zero_point_term_to_add_eV": {"r²SCAN+rVV10": 0.01}}, {"quantity": "reaction energy, with further reactions", "definition": "The energy of the path's end less that of the reactants apart. It's negative where the step releases energy. The product is the minimum in which this path ends, and may not be the lowest. It isn't that of the equation as written, since other bonds have changed too (in the path's end, Si81–Si93 and Si82–Si94 parted).", "eV": {"r²SCAN+rVV10": -13.35, "rev-vdW-DF2": -12.7, "RPBE": -11.71, "r²SCAN+rVV10 on a finer k-mesh": -13.33}, "agreement": "The slab's 2 methods with dispersion agree on the sign, and span 0.65 eV, or 5% of r²SCAN+rVV10's value. RPBE, without dispersion, has the same sign as r²SCAN+rVV10.", "zero_point_term_to_add_eV": {"r²SCAN+rVV10": 0.04}}, {"quantity": "reaction energy to the lowest product found, with no further reaction", "definition": "The energy of the same bond's splitting, to the lowest product of a separate search over sites and conformers, which a learned potential proposed and DFT relaxed. No path to that product was calculated. This case's series take this value. In it N97 is bonded to F99, F100, Si81 and Ti77; F98 is bonded to Ti73. The path's own product is lower, but has reacted further.", "eV": {"r²SCAN+rVV10": -5.06, "rev-vdW-DF2": -4.88, "RPBE": -4.08, "r²SCAN+rVV10 on a finer k-mesh": -5.05}, "agreement": "The slab's 2 methods with dispersion agree on the sign, and span 0.18 eV, or 4% of r²SCAN+rVV10's value. RPBE, without dispersion, has the same sign as r²SCAN+rVV10."}], "notes": ["DFT's first path began at +0.13 eV from the reactants apart in r²SCAN+rVV10, had no saddle, and left the barrier unknown. It then tried the proposed paths that have saddles. That gave a path whose saddles and end reach -0.54 eV, and whose end, which may be no minimum or may have reacted further, lies at -4.59 eV. It was less sound or not clearly better, so this record gives the first. The first's end lies at -13.35 eV."], "states": {"about": "All of these are r²SCAN+rVV10's, unless a key names another method. An atom's number is its place in the cell, and a bonded neighbour is any atom within about 1.3 times the sum of the covalent radii, which at a saddle can be a mere contact. Energies count from the surface before the step, with any arriving gas far away. Bader's charges are left out where their basins were doubtful, and on a slab with covalent bonds between like atoms, where their signs can mislead. Löwdin's are on another scale, and are too positive by the electrons that their orbitals miss, as their mean shows. Where a molecule has no bound empty level, its LUMO is a state of its box. A d band's centre is taken from 10 eV below the Fermi level to 5 eV above. The dipole is the whole cell's, and is positive where its positive end is on top.", "in_order": [{"state": "the surface before the step", "is": "a minimum", "bonded_neighbours_Å": {"Ti73": "8 Si at 2.51 to 2.86"}, "loewdin_charges_e": {"Ti73": 0.61, "mean of all atoms": 0.08}, "work_function_eV": 3.84, "d_band_centres_from_the_fermi_level_eV": {"Ti73": 0.67}, "dipole_e_Å": 0.05}, {"state": "the arriving gas", "is": "a molecule of NF₃", "lengths_Å": {"F98–N97": 1.38}, "bonded_neighbours_Å": {"N97": "F99 1.38, F100 1.38, F98 1.38", "F98": "N97 1.38"}, "loewdin_charges_e": {"N97": 0.61, "F98": -0.14, "mean of all atoms": 0.04}, "homo_lumo_gap_eV": {"r²SCAN+rVV10": 8.08}}, {"state": "the adsorbed complex", "is": "a minimum off the path, the lowest that was found with the gas whole, which may lie at another site", "energy_eV": -0.56, "lengths_Å": {"F98–N97": 1.38, "N97–Ti77": 2.34, "F99–Ti77": 3.2}, "bonded_neighbours_Å": {"Ti77": "N97 2.34, 8 Si at 2.53 to 2.99", "N97": "F98 1.38, F100 1.38, F99 1.39, Ti77 2.34", "F98": "N97 1.38", "F99": "N97 1.39"}, "loewdin_charges_e": {"Ti77": 0.57, "N97": 0.57, "F98": -0.12, "F99": -0.14, "mean of all atoms": 0.07}, "work_function_eV": 3.76, "dipole_e_Å": 0.11, "other_bonds_since_the_reactants": "Ti77–N97 formed"}, {"state": "the path's start", "is": "no minimum, but the point from which DFT's free relaxation began, as the potential's search placed it", "energy_eV": 0.13, "lengths_Å": {"F98–N97": 1.39, "Ti73–F98": 3.8}}, {"state": "the path's end", "is": "a minimum", "energy_eV": -13.35, "lengths_Å": {"F98–N97": 4.43, "Ti73–F98": 1.8}, "bonded_neighbours_Å": {"Ti73": "F98 1.80, 8 Si at 2.63 to 2.95", "N97": "Si89 1.75, Si85 1.75, Ti78 2.12", "F98": "Ti73 1.80"}, "loewdin_charges_e": {"Ti73": 0.82, "N97": -0.83, "F98": -0.44, "mean of all atoms": 0.07}, "work_function_eV": 4.74, "dipole_e_Å": -0.76, "other_bonds_since_the_reactants": "Ti75–F99, Ti78–N97, Ti78–F100, Si85–Si91, Si85–N97, Si88–Si90 and Si89–N97 formed, and Si81–Si93, Si82–Si94, Si83–Si95, N97–F99 and N97–F100 parted"}]}, "structures": {"about": "Positions in Å of the reacting groups and the atoms that hold them, with the vacuum along +z. The minima and saddles are r²SCAN+rVV10's. The slab is periodic in its plane, so two bonded atoms may be printed a cell apart.", "the path's start": "Ti73 0.46 2.34 12.40; Ti75 -3.12 5.47 12.40; Ti78 -4.02 0.78 12.40; Si85 -4.87 3.29 12.40; Si89 -2.30 2.97 12.40; N97 0.82 2.40 17.28; F98 1.31 1.89 16.08; F99 -0.03 3.40 16.83; F100 1.89 3.13 17.73", "the path's end": "Ti73 0.49 2.33 12.59; Ti75 -3.14 5.49 12.59; Ti78 -4.00 0.96 12.64; Si85 -5.07 3.43 12.44; Si89 -2.14 3.05 12.35; N97 -3.61 2.94 13.29; F98 0.63 2.29 14.38; F99 -2.87 5.69 14.36; F100 -4.46 0.32 14.28"}, "notes_on_the_results": {"doubts": ["This four-layer slab takes a slight (2×1) distortion, which is calculated and not a measured one. This clean face is metastable. ", "By the path's end, Si81–Si93, Si82–Si94, Si83–Si95, N97–F99 and N97–F100 parted too. The search didn't ask for that, and the energies include it."]}, "run_times": ["search for the step's paths with the learned potential PET-MAD and D3(BJ) (100 atoms): 1,495 s on 16 vCPUs (AMD EPYC).", "starts for a second search with the learned potential PET-MAD and D3(BJ) (100 atoms): 307 s on 8 vCPUs (AMD EPYC).", "searches for saddles and their ends with a learned potential, and not DFT (100 atoms): 44 s on one shared H100.", "r²SCAN+rVV10 relaxation, with the learned potential PET-MAD choosing the steps, 7 runs (96 to 100 atoms): 211 to 2,606 s each on 16 vCPUs (AMD EPYC, AMD EPYC 9755).", "r²SCAN+rVV10 single point, with a search for lower electronic states, 12 runs (96 to 100 atoms): 891 to 2,808 s each on 16 vCPUs (AMD EPYC, AMD EPYC 9755, Intel Xeon).", "r²SCAN+rVV10 relaxation of a molecule in the DFT code, with the learned potential PET-MAD choosing the steps (4 atoms): 17 s on 8 vCPUs (AMD EPYC).", "r²SCAN+rVV10 single point of a molecule in the DFT code, with a search for lower electronic states, 2 runs (4 atoms): 14 to 23 s each on 8 vCPUs (AMD EPYC).", "r²SCAN+rVV10 search for saddles and their ends in the DFT code, with the learned potential PET-MAD choosing the steps, 2 runs (100 atoms): 2,008 to 9,250 s each on 16 vCPUs (AMD EPYC).", "rev-vdW-DF2 single point, with a search for lower electronic states, 3 runs (96 to 100 atoms): 369 to 623 s each on 16 vCPUs (AMD EPYC, AMD EPYC 9755).", "RPBE single point, with a search for lower electronic states, 3 runs (96 to 100 atoms): 344 to 836 s each on 16 vCPUs (AMD EPYC, AMD EPYC 9755, Intel Xeon).", "r²SCAN+rVV10 single point, with a search for lower electronic states, 2 runs (100 atoms): 950 to 3,064 s each on 60 vCPUs (AMD EPYC, Intel Xeon).", "rev-vdW-DF2 single point of a molecule in the DFT code, with a search for lower electronic states (4 atoms): 11 s on 8 vCPUs (AMD EPYC).", "RPBE single point of a molecule in the DFT code, with a search for lower electronic states (4 atoms): 6 s on 8 vCPUs (AMD EPYC).", "r²SCAN+rVV10 single point, with a search for lower electronic states (96 atoms): 1,664 s on 32 vCPUs (Intel Xeon).", "rev-vdW-DF2 single points on 2 structures in the DFT code, with a search for lower electronic states (100 atoms): 665 s on 16 vCPUs (AMD EPYC).", "RPBE single points on 2 structures in the DFT code, with a search for lower electronic states (100 atoms): 1,058 s on 16 vCPUs (AMD EPYC).", "r²SCAN+rVV10 single points on 2 structures in the DFT code, with a search for lower electronic states (100 atoms): 2,271 s on 60 vCPUs (Intel Xeon).", "r²SCAN+rVV10 force constants by finite differences in the DFT code, 8 runs (96 to 100 atoms): 3,446 to 7,475 s each on 16 vCPUs (AMD EPYC 9755, Intel Xeon 6975P-C).", "r²SCAN+rVV10 force constants by finite differences in the DFT code (4 atoms): 47 s on 8 vCPUs (AMD EPYC).", "rev-vdW-DF2 single points on 3 structures in the DFT code, with a search for lower electronic states (100 atoms): 1,065 s on 16 vCPUs (AMD EPYC).", "RPBE single points on 3 structures in the DFT code, with a search for lower electronic states (100 atoms): 1,023 s on 16 vCPUs (AMD EPYC).", "r²SCAN+rVV10 single points on 3 structures in the DFT code, with a search for lower electronic states (100 atoms): 3,660 s on 60 vCPUs (AMD EPYC)."]}